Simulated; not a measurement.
{"formula": "FeWN2", "space_group": "P6_3/mmc", "property": "magnetic ordering temperature, exchange couplings and magnons", "method": {"name": "r²SCAN linear response, with a classical Monte Carlo", "program": "The DFT code and UppASD 6.0.2"}, "notes": ["The spins are turned slightly, with all the electrons free to relax, and the energy is mapped on E = −Σ J e·e over pairs of unit vectors, so a positive J favours parallel spins.", "The response is on a k-mesh of 1,445 points, with 92 empty bands and a smearing of 0.1 eV.", "The Curie–Weiss temperature is much rougher than an ordering temperature, and can have the wrong sign where couplings compete.", "A coupling's neighbours are the number of such pairs that an atom of its first site has, on average.", "The values leave out spin–orbit coupling.", "The remaining notes are on the crystal's structure and ground state.", "r²SCAN can give a metal moments that are too large, or that the real one lacks, and can choose the wrong order."], "caution": "Some of these results are doubtful; see the notes after them.", "structure": {"cell": {"a": 2.87, "c": 11.011}, "sites": [["Fe", "2a", 0, 0, 0], ["W", "2b", 0, 0, 0.25], ["N", "4f", "1/3", "2/3", 0.1316]], "relaxed_in": "r²SCAN", "starting_structure": "a calculated one from the Materials Project"}, "values": {"neel_temperature_K": 487, "mean_field_temperature_K": 697, "curie_weiss_temperature_K": 452, "model_keeps_the_order": true, "magnon_bandwidth_meV": 133, "fastest_magnon_speed_km_per_s": 14, "slowest_magnon_speed_km_per_s": 10, "mean_spins_with_what_they_induce_μB": {"Fe": 3.87}, "chief_couplings": [{"pair": "Fe–Fe", "distance_Å": 2.87, "neighbours": 6, "spins": "parallel", "J_meV": 27.1}, {"pair": "Fe–Fe", "distance_Å": 5.51, "neighbours": 2, "spins": "opposed", "J_meV": -6.5}, {"pair": "Fe–Fe", "distance_Å": 5.74, "neighbours": 6, "spins": "parallel", "J_meV": -1.4}, {"pair": "Fe–Fe", "distance_Å": 6.21, "neighbours": 12, "spins": "opposed", "J_meV": -1.0}, {"pair": "Fe–Fe", "distance_Å": 7.95, "neighbours": 12, "spins": "opposed", "J_meV": -0.8}]}, "ground_state": {"method": "r²SCAN", "program": "dft", "energy_above_hull_meV_per_atom": 0, "magnetic_order": "antiferromagnetic"}, "notes_on_the_results": {"notes": ["In this calculation it is a metal. The moment on N (0.15 μB) counts as induced, and not as a spin.", "All of one atom's couplings add up to: Fe +180 meV. In such a sum each counts as positive where it favours this order. The model fades them out between 7 and 14 Å, and each sum is of the faded ones, though the chief couplings are given whole. In the model, parallel spins lie 32 meV per spin above this order, with the structure held.", "In the model this order is stable against every small turn, so no spiral, canting or other order lies lower.", "The magnons are from linear spin-wave theory without anisotropy. The higher magnons would be broadened by the electrons' spin flips."]}, "run_times": {"this_property": ["r²SCAN single point (8 atoms, 300 k-points, spin-polarised, light settings): 10 s on 4 vCPUs (AMD EPYC).", "r²SCAN single point with exchange couplings (8 atoms, 1,445 k-points, spin-polarised): 14 min on 16 vCPUs (Intel Xeon).", "UppASD, classical Heisenberg Monte Carlo temperature scan with the model's ground state and spin waves (2 spins and 304 couplings per cell, supercells of some thousands of spins): 24 s on 16 vCPUs (AMD EPYC).", "Together these used 3.9 vCPU-hours."]}}